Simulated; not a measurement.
{"formula": "LiGd2RhO6", "space_group": "P2_1/c", "property": "Mössbauer parameters", "of": {"nucleus": "155Gd"}, "method": {"name": "r²SCAN", "program": "dft", "known_error": "In our tests its isomer shifts missed 17 measured ones by 0.02 mm/s on average, of a range of 0.7."}, "notes": ["The parameters are for atoms at rest. Velocities are for the γ ray of 86.5 keV. The coupling is eQVzz, for the ground level's tabulated quadrupole moment Q of +1270 mb (Stone, IAEA, INDC(NDS)-0833, 2021).", "The isomer shift is against a source in SmPd₃, from the density at the nucleus by a straight line that is fitted to the measured shifts of 17 sites. Thirteen of those sites are in closely related silicides, and none is in an oxide. In our tests on three metals, Vzz was 0.4 to 1.6 times the measured one.", "Spin–orbit coupling is left out, which can move the gradients at and beside Gd. In our tests it moved some heavy elements' by next to nothing, and Bi's in Bi₂Se₃ by over half.", "The gradients are those of the magnetic state, whose order, uneven filling of the orbitals or slight distortion can give a site a gradient or an asymmetry that the structure's symmetry forbids.", "The remaining notes are on the crystal's structure and ground state.", "Without a U, r²SCAN can turn an insulating oxide or halide with moments into a metal.", "r²SCAN can give a metal moments that are too large, or that the real one lacks, and can choose the wrong order."], "caution": "The crystal's structure or ground state is in some doubt; see the notes after the results.", "structure": {"cell": {"a": 5.286, "b": 5.703, "c": 9.143, "beta": 124}, "sites": [["Li", "2a", 0, 0, 0], ["Gd", "4e", 0.2266, 0.0796, 0.7457], ["Rh", "2d", 0.5, 0, 0.5], ["O", "4e", 0.141, 0.1834, 0.448], ["O", "4e", 0.2749, 0.7105, 0.4452], ["O", "4e", 0.3579, 0.0348, 0.2508]], "relaxed_in": "r²SCAN", "starting_structure": "a guess, made by putting other elements into another crystal's structure, and relaxing or resizing it with learned potentials"}, "values": {"sites": {"Gd": {"isomer_shift_mm_per_s": 0.52, "quadrupole_coupling_mm_per_s": -5.75, "Vzz_1e21_V_per_m2": -13.1, "asymmetry": 0.4, "Vzz_axis": "towards a neighbouring O"}}}, "ground_state": {"method": "r²SCAN", "program": "dft", "energy_above_hull_meV_per_atom": 5, "magnetic_order": "ferrimagnetic", "kind_of_order_is_decided_in_this_method": false}, "notes_on_the_results": {"notes": ["No hyperfine field is given, since in our tests at Eu and Gd its contact part was 3 to 8 times the whole measured field.", "The remaining notes are on the crystal's structure and ground state.", "The magnetic order is undecided, since the lowest states are too close to rank with confidence.", "The ground state leaves out spin–orbit coupling, which is strong on Rh, and can change or remove the moments, and with them the order and any gap."]}, "run_times": {"this_property": ["r²SCAN single point with electric field gradients, 2 runs (20 atoms, spin-polarised): 2.2 min (420 k-points) and 4.5 min (840 k-points) on 16 vCPUs (Intel Xeon)."]}}